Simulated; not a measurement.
{"formula": "C10H10CoI", "space_group": "Cmcm", "property": "relaxed structure and formation energy", "method": {"name": "r²SCAN+rVV10", "program": "dft", "known_error": "On molecular and organic crystals with hydrogen in our tests, none with a Hubbard U, it put 14 formation energies 0.1 eV per atom below their measured enthalpies, and made volumes 5% too small, on average. Its competing phases and elements may have used any of our builds. Put on one zero, their energies agreed within 0.13 meV per atom in nine of ten, but about one magnetic run in fifty ended in another state."}, "notes": ["The values with spin–orbit coupling rest on a further run, with no atom moved. All the others leave it out.", "The hull is built from a list of measured and predicted phases of these elements, in the same method. Most of those were relaxed by a learned potential and then loosely by DFT, which in a few left the potential's cell as it was.", "In our tests the cohesive energies of 22 transition metals missed by 0.4 eV per atom on average, and a compound carries its elements' errors in proportion.", "The formation energy leaves out zero-point energy, which matters with so much hydrogen.", "The cohesive energy is relative to free atoms, and not to free molecules.", "An organic compound can lie far above the hull and still keep, since its bonds change only over high barriers.", "The groups are judged by their atoms' distances, and leave out bonds to metals.", "A label such as C1 counts that element's sites, in the structure's order.", "Our list of phases has no other structure of this formula, so none was compared.", "With spin–orbit coupling a gap in r²SCAN+rVV10 is usually too narrow, so it needn't be nearer the real one than the gap without."], "caution": "Some of these results are doubtful; see the notes after them.", "structure": {"cell": {"a": 11.274, "b": 9.382, "c": 8.923}, "sites": [["Co", "4c", 0, 0.2074, 0.25], ["C", "8g", 0.144, 0.0791, 0.25], ["C", "16h", 0.1418, 0.3133, 0.1701], ["C", "16h", 0.1433, 0.1688, 0.1208], ["H", "8g", 0.1365, 0.9639, 0.25], ["H", "16h", 0.1327, 0.4063, 0.0997], ["H", "16h", 0.136, 0.1363, 0.005], ["I", "4c", 0, 0.6889, 0.25]], "relaxed_in": "r²SCAN+rVV10", "before_relaxation": {"source": "a measured one from the Crystallography Open Database", "space_group": "Cmcm", "cell": {"a": 11.524, "b": 9.41, "c": 9.133}, "sites": [["Co", "4c", 0, 0.2162, 0.25], ["C", "8g", 0.1426, 0.0896, 0.25], ["C", "16h", 0.1404, 0.3208, 0.1705], ["C", "16h", 0.1417, 0.1799, 0.1248], ["H", "8g", 0.1433, 0.9908, 0.25], ["H", "16h", 0.1398, 0.4007, 0.1106], ["H", "16h", 0.142, 0.1493, 0.028], ["I", "4c", 0, 0.7004, 0.25]]}}, "values": {"formation_energy_eV_per_atom": -0.001, "energy_above_hull_meV_per_atom": 163, "cohesive_energy_eV_per_atom": 4.86, "band_gap_eV": 1.82, "gap_is_direct": true, "least_direct_gap_eV": 1.82, "density_g_per_cm3": 2.22, "volume_Å3_per_atom": 10.73, "magnetic_order": "none", "formation_energy_with_spin_orbit_eV_per_atom": 0.0, "band_gap_with_spin_orbit_eV": 1.57, "least_direct_gap_with_spin_orbit_eV": 1.57, "covalent_groups_of_non_metals_per_formula_unit": {"C5H5": 2}, "dimensions_of_bonding": 0, "is_polar": false, "nearest_neighbours_Å": {"C–H": 1.08, "Co–C": 2.01, "H–I": 3.0}, "neighbours": {"Co": "10 C (4 at 2.01 and 6 at 2.02 Å)", "C1, C2 and C3": "1 H at 1.08 Å, 2 C at 1.43 Å (C–C–C 108°) and 1 Co at 2.01 to 2.02 Å", "H1, H2 and H3": "1 C at 1.08 Å", "I": "2 H at 3.00 Å (62° apart)"}, "lowest_mixture_of_other_formulas": [{"formula": "CH4", "space_group": "I-43m", "share_of_atoms": 0.568, "formation_energy_eV_per_atom": -0.258, "structure_is_from": "the Materials Project"}, {"formula": "C", "share_of_atoms": 0.341}, {"formula": "CoI2", "space_group": "I-42d", "share_of_atoms": 0.068, "formation_energy_eV_per_atom": -0.259, "structure_is_from": "our own calculations"}, {"formula": "Co", "share_of_atoms": 0.023}], "energy_above_that_mixture_meV_per_atom": 163}, "measured": ["Measured at 150 K: a = 11.524 Å, b = 9.410 Å and c = 9.133 Å (Diana et al., New Journal of Chemistry, 2012; COD 7052870). The relaxed volume is 4.7% smaller. In the measured cell, the relaxed fractional coordinates put every atom but H within 0.12 Å of its measured place, and every H within 0.27 Å. A measured place of H is often rough, above all where it was found with X-rays, which hardly see H and put it too near the atom that it is bonded to.", "Measured: volume 11.25 Å³/atom (150 K, diffraction)."], "notes_on_the_results": {"notes": ["DFT reaches this structure both by itself and after a learned potential has taken the relaxation's first steps. No distortion of lower symmetry was looked for, except any that an order of spins or orbitals brings, so the crystal may be unstable against one.", "The strongest bonds, judged by their lengths, form separate CoC₁₀H₁₀ groups and single I atoms, and the shortest contact between those is H–H at 2.46 Å. That joins two of one kind of part, and not parts of different kinds. Between atoms other than H it is C–C at 3.54 Å.", "The formation energy is relative to ferromagnetic fcc Co (lower in r²SCAN+rVV10 than its usual form), graphite, H₂ molecules and solid I₂.", "The CoI₂ in the mixture lies 16 meV per atom below a measured form, which is in space group P-3m1 (COD 9009100).", "No moments survive from a start with parallel spins.", "The band gap is direct, at Γ.", "In our tests on crystals of molecules, so narrow a gap in r²SCAN+rVV10 was typically 40 to 50% narrower than HSE06's."]}, "run_times": {"relaxation_and_ground_state": ["The learned potential PET-OMat, first guess at the structure, which DFT may not use (44 atoms): 18 s on 4 vCPUs (AMD EPYC).", "r²SCAN+rVV10 single point, 4 runs (44 atoms, spin-polarised): from 9 s to 12 s (both of those: 3×3×3 k-mesh) on 16 vCPUs (AMD EPYC), summing to 41 s.", "r²SCAN+rVV10 single point (44 atoms, 16 k-points): 13 s on 4 vCPUs (AMD EPYC).", "r²SCAN+rVV10 relaxation, 5 runs (44 atoms): from 11 s (3×3×3 k-mesh, 2 steps) to 20 s (16 k-points, 11 steps) on 16 vCPUs (AMD EPYC), summing to 72 s.", "r²SCAN+rVV10 single point with band energies, 2 runs (44 atoms, 3×3×3 k-mesh): 6 s (bands at 4 k-points) and 12 s (bands at 32 k-points) on 16 vCPUs (AMD EPYC).", "r²SCAN+rVV10+SOC single point with band energies, 2 runs (44 atoms, 16 k-points): 14 s (bands at 8 k-points) and 17 s (with a search for the band edges over many further k-points) on 16 vCPUs (AMD EPYC).", "Together these used 45 vCPU-minutes."]}}